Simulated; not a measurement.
{"formula": "Ta2TeS3", "space_group": "Imm2", "property": "Bader charges", "method": {"name": "r²SCAN+rVV10, with Bader's analysis of the density", "program": "our DFT code", "known_error": "In our tests on over 100 crystals, our DFT code's and VASP's mean charges of an element differed by 0.01 e in the median, and by about 0.3 e at most, in perchlorates, where our DFT code's match a calculation with all the electrons."}, "notes": ["Sites are numbered by element in the order of the structure's list, and are given only where an element's atoms differ by 0.05 e or more.", "A Bader charge is not an oxidation state: in a salt it's usually smaller, and in an alloy it also counts how the atoms share the space.", "Our own script averages the atoms' charges, and gives any maximum of the density on a bond between two like atoms of a non-metal or metalloid to those atoms.", "Electrons between the atoms, as in an electride, count as an atom's unless the density has a maximum there.", "The values leave out spin–orbit coupling."], "structure": {"cell": {"a": 3.366, "b": 26.246, "c": 5.881}, "sites": [["Ta", "2a", 0, 0, 0], ["Ta", "2b", 0, 0.5, 0.0178], ["Ta", "4d", 0, 0.2506, 0.0116], ["Te", "4d", 0, 0.3267, 0.6814], ["S", "4d", 0, 0.0574, 0.3396], ["S", "4d", 0, 0.1944, 0.678], ["S", "4d", 0, 0.4405, 0.3426]], "relaxed_in": "r²SCAN+rVV10", "starting_structure": "a calculated one, made by putting other elements into a structure from the Materials Project or the Crystallography Open Database and relaxing it with the learned potential PET-OMat"}, "values": {"mean_charges_e": {"Ta": 1.69, "Te": -0.41, "S": -0.99}, "charges_of_unlike_sites_e": {"Ta1": 1.85, "Ta2": 1.86, "Ta3": 1.52}, "mean_basin_volumes_Å3": {"Ta": 13.4, "Te": 30.6, "S": 24.1}}, "ground_state": {"method": "r²SCAN+rVV10", "program": "our DFT code", "energy_above_hull_meV_per_atom": 66, "magnetic_order": "none"}, "run_times": {"this_property": ["Our DFT code, r²SCAN+rVV10 single point with Bader charges (12 atoms, 405 k-points, spin-polarised): 78 s on 16 vCPUs (AMD EPYC)."]}}